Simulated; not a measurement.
{"formula": "Rh5Ga2P", "space_group": "Pbam", "property": "relaxed structure and formation energy", "method": {"name": "r²SCAN", "program": "dft", "known_error": "On alloys and other crystals with few anions or none in our tests, it missed measured formation enthalpies by 0.05 eV per atom and volumes by 1.5% on average. Its competing phases and elements may have used any of our builds. Put on one zero, their energies agreed within 0.13 meV per atom in nine of ten, but about one magnetic run in fifty ended in another state."}, "notes": ["A learned potential took the relaxation's first steps, and DFT finished it. No distortion of lower symmetry was looked for, except any that an order of spins or orbitals brings, so the crystal may be unstable against one.", "The hull is built from a list of measured and predicted phases of these elements, in the same method. Most of those were relaxed by a learned potential and then loosely by DFT, which in a few left the potential's cell as it was.", "In our tests the cohesive energies of 22 transition metals missed by 0.4 eV per atom on average, and a compound carries its elements' errors in proportion.", "The states at the Fermi level are averaged over about 0.1 eV.", "A label such as Rh1 counts that element's sites, in the structure's order.", "The formation energy is relative to fcc Rh, α-Ga and black P (measured enthalpies usually start from red P or else from white P, which lies higher).", "Our list of phases has no other structure of this formula, so none was compared."], "structure": {"cell": {"a": 5.507, "b": 10.024, "c": 3.926}, "sites": [["Rh", "2a", 0, 0, 0], ["Rh", "4g", 0.1317, 0.2826, 0], ["Rh", "4h", 0.166, 0.598, 0.5], ["Ga", "4h", 0.1054, 0.8476, 0.5], ["P", "2c", 0, 0.5, 0]], "relaxed_in": "r²SCAN", "before_relaxation": {"source": "a calculated one from the Open Quantum Materials Database", "space_group": "Pbam", "cell": {"a": 5.528, "b": 10.114, "c": 3.982}, "sites": [["Rh", "2a", 0, 0, 0], ["Rh", "4g", 0.1302, 0.2818, 0], ["Rh", "4h", 0.1663, 0.5984, 0.5], ["Ga", "4h", 0.1104, 0.8493, 0.5], ["P", "2c", 0, 0.5, 0]]}}, "values": {"formation_energy_eV_per_atom": -0.654, "energy_above_hull_meV_per_atom": 28, "cohesive_energy_eV_per_atom": 5.19, "band_gap_eV": 0.0, "states_at_fermi_level_per_eV_per_atom": 0.58, "unenhanced_sommerfeld_coefficient_mJ_per_K2_per_mol_of_atoms": 1.36, "density_g_per_cm3": 10.5, "volume_Å3_per_atom": 13.54, "magnetic_order": "none", "dimensions_of_bonding": 3, "is_polar": false, "nearest_neighbours_Å": {"Rh–P": 2.3, "Rh–Ga": 2.48}, "neighbours": {"Rh1": "4 Ga at 2.55 Å, 2 P at 2.75 Å and 8 Rh (4 at 2.86, 2 at 2.92 and 2 at 2.98 Å)", "Rh2": "1 P at 2.30 Å, 4 Ga (2 at 2.52 and 2 at 2.69 Å) and 8 Rh at 2.82 to 2.98 Å", "Rh3": "2 P at 2.38 Å, 4 Ga at 2.48 to 3.13 Å and 7 Rh at 2.68 to 2.92 Å", "Ga": "10 Rh at 2.48 to 3.13 Å", "P": "8 Rh (2 at 2.30, 4 at 2.38 and 2 at 2.75 Å) [PRh₈ cube]"}, "shortest_distances_of_other_pairs_Å": {"Ga–Ga": 3.27}, "lowest_mixture_of_other_formulas": [{"formula": "Rh2Ga", "space_group": "Pnma", "share_of_atoms": 0.375, "formation_energy_eV_per_atom": -0.487, "structure_is_from": "Alexandria"}, {"formula": "Rh2P", "space_group": "Fm-3m", "share_of_atoms": 0.375, "formation_energy_eV_per_atom": -0.844, "structure_is_from": "the Materials Project"}, {"formula": "RhGa", "space_group": "Pm-3m", "share_of_atoms": 0.25, "formation_energy_eV_per_atom": -0.727, "structure_is_from": "the Materials Project"}], "energy_above_that_mixture_meV_per_atom": 28}, "notes_on_the_results": {"notes": ["The relaxed crystal is itself among the listed phases, one built by analogy with a form of Rh₅Ga₂As.", "No lower state came from starting with parallel or opposed spins."]}, "run_times": {"relaxation_and_ground_state": ["The learned potential PET-MAD, first guess at the structure, which DFT may not use (16 atoms): 11 s on 4 vCPUs (Intel Xeon).", "r²SCAN single point, 2 runs (16 atoms): 14 s (140 k-points, light settings) and 20 s (48 k-points, spin-polarised) on 4 vCPUs (AMD EPYC).", "r²SCAN single point, 11 runs (16 atoms): from 8 s to 24 s (both of those: 140 k-points, spin-polarised, light settings) on 16 vCPUs, summing to 2.2 min.", "r²SCAN relaxation (16 atoms, 180 k-points, 5 steps): 12 s on 16 vCPUs (AMD EPYC).", "r²SCAN single point with band energies (16 atoms, 210 k-points, bands at 197 k-points): 18 s on 16 vCPUs (Intel Xeon).", "Together these used 46 vCPU-minutes."]}}